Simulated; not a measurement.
{"formula": "Ag5ICl8", "space_group": "I-4m2", "property": "relaxed structure and formation energy", "method": {"name": "r²SCAN+rVV10", "program": "dft"}, "notes": ["The values with spin–orbit coupling rest on a further run, with no atom moved. All the others leave it out.", "The hull is built from a list of measured and predicted phases of these elements, in the same method. Most of those were relaxed by a learned potential and then loosely by DFT, which in a few left the potential's cell as it was.", "In our tests the cohesive energies of 22 transition metals missed by 0.4 eV per atom on average, and a compound carries its elements' errors in proportion.", "A label such as Ag1 counts that element's sites, in the structure's order.", "The formation energy is relative to fcc Ag, solid I₂ and Cl₂ molecules.", "Our list of phases has no other structure of this formula, so none was compared.", "The gap of a halide in r²SCAN+rVV10 is typically 25 to 35% too narrow, by our tests.", "With spin–orbit coupling a gap in r²SCAN+rVV10 is usually too narrow, so it needn't be nearer the real one than the gap without."], "values": {"formation_energy_eV_per_atom": -0.511, "energy_above_hull_meV_per_atom": 86, "cohesive_energy_eV_per_atom": 2.5, "band_gap_eV": 1.31, "gap_is_direct": false, "least_direct_gap_eV": 1.41, "density_g_per_cm3": 4.42, "volume_Å3_per_atom": 25.52, "magnetic_order": "none", "formation_energy_with_spin_orbit_eV_per_atom": -0.509, "band_gap_with_spin_orbit_eV": 1.2, "least_direct_gap_with_spin_orbit_eV": 1.27, "dimensions_of_bonding": 3, "is_polar": false, "nearest_neighbours_Å": {"Ag–Cl": 2.44, "I–Cl": 2.56}, "neighbours": {"Ag1": "4 Cl at 2.60 Å [AgCl₄ tetrahedron, angles 103 to 113°]", "Ag2": "5 Cl (2 at 2.44, 1 at 2.69 and 2 at 2.98 Å) [AgCl₅ square pyramid]", "I": "4 Cl at 2.56 Å [ICl₄ square]", "Cl1": "1 I at 2.56 Å and 3 Ag (1 at 2.69 and 2 at 2.98 Å)", "Cl2": "3 Ag (2 at 2.44 and 1 at 2.60 Å)"}, "shortest_distances_of_other_pairs_Å": {"Ag–Ag": 3.53}, "lowest_mixture_of_other_formulas": [{"formula": "Ag3Cl4", "space_group": "P-1", "share_of_atoms": 0.833, "formation_energy_eV_per_atom": -0.66, "structure_is_by_analogy": true}, {"formula": "ICl", "space_group": "P2_1/c", "share_of_atoms": 0.119, "formation_energy_eV_per_atom": -0.251, "structure_is_from": "the Materials Project"}, {"formula": "ICl3", "space_group": "P-1", "share_of_atoms": 0.048, "formation_energy_eV_per_atom": -0.355, "structure_is_from": "the Materials Project"}], "energy_above_that_mixture_meV_per_atom": 86}, "structure": {"cell": {"a": 10.953, "c": 5.955}, "sites": [["Ag", "2a", 0, 0, 0], ["Ag", "8h", 0.339, 0.839, 0.25], ["I", "2c", 0, 0.5, 0.25], ["Cl", "8h", 0.1653, 0.6653, 0.25], ["Cl", "8i", 0.186, 0, 0.2706]], "relaxed_in": "r²SCAN+rVV10", "before_relaxation": {"source": "a calculated one from the Alexandria database", "space_group": "I-4", "cell": {"a": 11.257, "c": 6.376}, "sites": [["Ag", "2a", 0, 0, 0], ["Ag", "8g", 0.169, 0.3293, 0.7352], ["I", "2c", 0, 0.5, 0.25], ["Cl", "8g", 0.0012, 0.8073, 0.7566], ["Cl", "8g", 0.1608, 0.3377, 0.2533]]}}, "notes_on_the_results": {"notes": ["DFT reaches this structure both by itself and after a learned potential has taken the relaxation's first steps. No distortion of lower symmetry was looked for, except any that an order of spins or orbitals brings, so the crystal may be unstable against one.", "The crystal's relaxation began in space group I-4 with 14 atoms in the primitive cell, and ended within 0.03 Å of the higher symmetry of space group I-4m2.", "Through its 4 Cl, Ag1 shares corners with 8 Ag (Ag–Cl–Ag 121°). Through its 5 Cl, Ag2 shares edges with 2 Ag, and corners with 6 Ag (Ag–Cl–Ag 93 to 177°) and 3 I. Through its 4 Cl, I shares corners with 12 Ag.", "No moments survive from a start with parallel spins.", "The band gap is indirect, from the zone-boundary point k = (0.5, 0, 0.5) to a point near k = (0.5, 0, 0). The least direct gap lies at the zone-boundary point k = (0.5, 0, 0.5). Here k is in the reciprocal axes of the conventional cell."], "on_the_method": {"known_error": "On compounds with a large volume per atom in our tests, it missed measured formation enthalpies by 0.06 eV per atom and volumes by 1.7% on average. Its competing phases and elements may have used any of our builds. Put on one zero, their energies agreed within 0.13 meV per atom in nine of ten, but about one magnetic run in fifty ended in another state."}}, "run_times": {"relaxation_and_ground_state": ["The learned potential PET-MAD, first guess at the structure, which DFT may not use (14 atoms): 16 s on 4 vCPUs (AMD EPYC).", "r²SCAN+rVV10 single point, 3 runs (14 atoms, 24 k-points): from 18 s to 33 s (spin-polarised) on 4 vCPUs (Intel Xeon), summing to 82 s.", "r²SCAN+rVV10 relaxation, 2 runs (14 atoms, 24 k-points): 21 s (2 steps) and 47 s (8 steps) on 4 vCPUs (Intel Xeon).", "r²SCAN+rVV10 relaxation, 2 runs (14 atoms): 5 s (3×3×3 k-mesh, 6 steps) and 22 s (160 k-points, 3 steps) on 16 vCPUs.", "r²SCAN+rVV10 single point with band energies, 2 runs (14 atoms, 32 k-points): 6 s (bands at 37 k-points) and 6 s (bands at 47 k-points) on 16 vCPUs (AMD EPYC).", "r²SCAN+rVV10 single point with band energies (14 atoms, 32 k-points, bands at 15 k-points): 33 s on 4 vCPUs (Intel Xeon).", "r²SCAN+rVV10+SOC single point with band energies, 2 runs (14 atoms, 24 k-points): 23 s (bands at 11 k-points) and 25 s (with a search for the band edges over many further k-points) on 16 vCPUs (Intel Xeon).", "Together these used 36 vCPU-minutes."]}}